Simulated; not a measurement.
{"formula": "Mg2CoIr5B2", "space_group": "P4/mbm", "property": "magnetic moments under pressure", "method": {"name": "r²SCAN, from cells of slightly less and more volume with the shape and atoms relaxed, at 0 K", "program": "dft", "known_error": "In our tests of r²SCAN on three strongly magnetic metals, the net moment's fall with pressure was within 12% of the measured one in two of them, but three times too small in YFe₂, and in 29 crystals whose d ln m/d ln V was 1 or more, another meta-GGA found no magnetic order in half, and typically differed by a factor of two in the rest."}, "notes": ["The values leave out spin–orbit coupling.", "The remaining notes are on the crystal's structure and ground state.", "r²SCAN can give a metal moments that are too large, or that the real one lacks, and can choose the wrong order."], "structure": {"cell": {"a": 9.376, "c": 2.908}, "sites": [["Mg", "4g", 0.1764, 0.6764, 0], ["Co", "2a", 0, 0, 0], ["Ir", "2c", 0, 0.5, 0.5], ["Ir", "8j", 0.0713, 0.2144, 0.5], ["B", "4g", 0.3735, 0.8735, 0]], "relaxed_in": "r²SCAN", "starting_structure": "a calculated one from the Materials Project"}, "values": {"log_moment_slope_with_log_volume": 0.24, "hydrostatic_bulk_modulus_GPa": 237}, "ground_state": {"method": "r²SCAN", "program": "dft", "energy_above_hull_meV_per_atom": 0, "magnetic_order": "antiferromagnetic"}, "notes_on_the_results": {"notes": ["With 2% less and more volume (steps of 0.02 in ln V), and the shape and atoms relaxed, in the same magnetic order, the pressure changes by +4.98 and −4.50 GPa, which is a bulk modulus of 237 GPa. Each 1% of volume changes a by 0.36% and c by 0.28%.", "The integral of the spin density's size, which is 0.27 μB per atom, changes by −0.52% when squeezed and by +0.44% when stretched, so d ln m/d ln V is 0.24."]}, "run_times": {"this_property": ["r²SCAN relaxation in a fixed cell, 5 runs (40 atoms, 180 k-points, spin-polarised): from 2.2 min (3 steps) to 3.2 min (4 steps) on 16 vCPUs, summing to 13 min."]}}